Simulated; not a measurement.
{"formula": "GeSiTe3", "space_group": "P-31m", "property": "pair of antisites", "of": {"defect": "Ge and Si on each other's sites", "charge": 0}, "method": {"name": "r²SCAN+rVV10 supercell, relaxed in a fixed cell", "program": "dft", "known_error": "It wasn't checked against measurement; in our tests larger cells changed it by up to 0.52 eV, and may change it by more where the two atoms aren't neighbours or leave their sites."}, "notes": ["Two nearby atoms of unlike elements, from among Ge, Si and Te, were exchanged in a supercell of 60 atoms that repeats every 11.9 Å, and all atoms were relaxed in the fixed cell.", "The values leave out spin–orbit coupling."], "structure": {"cell": {"a": 6.88, "c": 7.074}, "sites": [["Ge", "2c", "1/3", "2/3", 0], ["Si", "2e", 0, 0, 0.1633], ["Te", "6k", 0.3491, 0, 0.2659]], "relaxed_in": "r²SCAN+rVV10", "starting_structure": "a calculated one from the Open Quantum Materials Database"}, "values": {"energy_to_exchange_two_nearby_atoms_eV": 0.34}, "ground_state": {"method": "r²SCAN+rVV10", "program": "dft", "energy_above_hull_meV_per_atom": 10, "magnetic_order": "none"}, "notes_on_the_results": {"notes": ["The cheapest pair is Ge–Si (4.14 Å), whose exchange takes 0.34 eV.", "The mean distance to the atoms that were nearest to each site goes from 2.93 to 2.79 Å with Si on Ge's site (6 Te) and from 2.46 to 2.52 Å with Ge on Si's site (1 Si and 3 Te, which end at 2.35 to 2.59 Å).", "A learned potential (PET-OMat) gave DFT its first guesses, and found no other low minimum by pushing the atoms around this pair, leaving aside any in which it goes back. Also relaxed: Ge–Te (2.93 Å), 0.90 eV higher; Si–Te (2.51 Å), 1.44 eV higher. That comparison is only on the relaxation's coarser k-points."]}, "run_times": {"this_property": ["The learned potential PET-OMat, relaxations of a supercell with an antisite pair (60 atoms, 3 defect positions): 50 s on 16 vCPUs (AMD EPYC).", "r²SCAN+rVV10 relaxation in a fixed cell (60 atoms, 18 k-points, 5 steps): 6 s on one H100 GPU.", "r²SCAN+rVV10 relaxation in a fixed cell, 3 runs (60 atoms, 18 k-points): from 1.8 min (7 steps) to 5.7 min (4 steps) on 16 vCPUs, summing to 10 min.", "r²SCAN+rVV10 single point, 2 runs (10 atoms): 14 s (108 k-points) and 17 s (600 k-points) on 4 vCPUs.", "r²SCAN+rVV10 single point (60 atoms, 100 k-points): 5.0 min on 16 vCPUs (Intel Xeon).", "Together these used 4.4 vCPU-hours and 6 s of an H100.", "Its runs, timed or not, include those on the perfect crystal."]}}